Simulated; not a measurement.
{"formula": "Mg2SeS", "space_group": "R-3m", "property": "band gap's change with temperature", "method": {"name": "the non-adiabatic theory of Allen, Heine and Cardona, with r²SCAN's electrons and harmonic phonons from displaced atoms in a supercell, and a learned potential's thermal expansion", "program": "VASP 6.6.1, with our DFT code for the Born charges, the electronic permittivity and the expansion's effect on the gap; UPET 0.3.1 for the learned potentials; phonopy 4.13.0 to test the phonons; and our own scripts for the force constants, the longest polar waves, Fröhlich's estimate and the expansion", "known_error": "In our tests on tetrahedral group IV, III–V and II–VI semiconductors, 12 slopes near 300 K were typically 12% off measurement, mostly too gentle, and 15 zero-point shifts 40% off (most against the values in Miglio et al., arXiv:2011.12765), mostly too large in size, but other crystals may err far more: in LiH the method missed nearly all of the gap's measured fall from 0 to 300 K."}, "notes": ["Each shift, and each change of the cell, is from the static crystal, whose atoms are at rest. A band edge's shift is positive upward in energy. The edges' wave vectors are the ground state's, and a real or warm crystal may order its valleys otherwise. Excitons, spin–orbit coupling and the phonons' anharmonicity are left out.", "The thermal expansion is by the quasi-harmonic approximation to first order, in the learned potential PET-OMAD, on a structure that the potential relaxed and DFT didn't. Its strains are put on the cell that is given, and DFT gives their effect on the gap.", "Such potentials' expansions are typically 10 to 20% off measurement, and sometimes far more, and they often err on which axis expands more.", "The phonons were calculated in one supercell, of 108 atoms and with one wave vector for its electrons, and interpolated to a mesh of 32×32×32, with a correction for longer polar waves.", "A broadening of the levels by 20 meV leaves the polar phonons' part of the slope unsure by about 20%, and usually too steep.", "Fröhlich's binding, αħω, is what the field of the polar phonons alone would give a carrier at its band edge, and is only for comparison. Its mass is the square of the mean of √m over directions and over the edge's bands, a polar phonon's energy from the edge.", "A band edge's k is in the reciprocal vectors of the cell that is given.", "The gap at 300 K is the ground state's gap plus the shift, so it has that gap's error.", "The remaining notes are on the crystal's structure and ground state.", "The gap in r²SCAN is typically 20 to 30% too narrow, by our tests."], "values": {"slope_at_300_K_meV_per_K": -0.48, "zero_point_shift_meV": -177, "shift_at_300_K_meV": -259, "change_from_0_to_300_K_meV": -82, "band_gap_at_300_K_in_r²SCAN_eV": 2.4, "by_vibrations_at_a_fixed_lattice": {"slope_at_300_K_meV_per_K": -0.4, "zero_point_shift_meV": -166, "shift_at_300_K_meV": -232}, "by_thermal_expansion": {"slope_at_300_K_meV_per_K": -0.08, "zero_point_shift_meV": -12, "shift_at_300_K_meV": -27}, "valence_edge_at_a_fixed_lattice": {"at": "Γ", "slope_at_300_K_meV_per_K": 0.35, "zero_point_shift_meV": 115, "shift_at_300_K_meV": 178}, "conduction_edge_at_a_fixed_lattice": {"at": "the zone-boundary point k = (0, 0.5, 1)", "slope_at_300_K_meV_per_K": -0.05, "zero_point_shift_meV": -51, "shift_at_300_K_meV": -53}, "frohlich_coupling": {"hole": 2.1, "electron": 1.3}, "frohlich_binding_meV": {"hole": 93, "electron": 56}, "frohlich_mass_m_e": {"hole": 0.9, "electron": 0.33}, "mean_electronic_permittivity": 5.3, "mean_static_permittivity": 16.3, "mean_polar_phonon_meV": 44, "mean_phonon_meV": 24, "rms_displacement_along_one_axis_pm": {"Mg": {"0 K": 6.1, "300 K": 10.2}, "S": {"0 K": 5.2, "300 K": 8.7}, "Se": {"0 K": 4.2, "300 K": 8.6}}, "volume_change_in_a_learned_potential_percent": {"0 K": 0.81, "300 K": 1.88}, "axes_change_at_300_K_in_a_learned_potential_percent": {"a": 0.64, "c": 0.59}}, "structure": {"cell": {"a": 3.775, "c": 18.497}, "sites": [["Mg", "6c", 0, 0, 0.2469], ["Se", "3a", 0, 0, 0], ["S", "3b", 0, 0, 0.5]], "relaxed_in": "r²SCAN", "starting_structure": "a calculated one from the Alexandria database"}, "ground_state": {"method": "r²SCAN", "program": "our DFT code", "energy_above_hull_meV_per_atom": 19, "band_gap_eV": 2.66, "magnetic_order": "none"}, "notes_on_the_results": {"notes": ["A second learned potential, PET-MAD, gives its own expansion, likewise of a structure that it relaxed, which moves the gap by −12 meV at 0 K and −27 meV at 300 K, with a slope of −0.077 meV/K.", "Halving that mesh moves the shifts at 0 and 300 K by 14 and 6 meV, and the slope by 0.06 meV/K.", "In VASP's runs for the vibrations, the gap between the wave vectors of the ground state's edges is 2.62 eV before any shift."]}, "run_times": {"this_property": ["Our DFT code, r²SCAN single point, 8 runs (4 atoms): from 4 s (108 k-points) to 6 s (500 k-points) on 4 vCPUs (AMD EPYC), summing to 40 s.", "Our DFT code, r²SCAN DFPT permittivity and Born charges with their ground state (4 atoms, 108 k-points, further k-points of its own for the field's response): 17 s on 4 vCPUs (Intel Xeon).", "The learned potential PET-OMAD, relaxation, and quasi-harmonic phonons in supercells (4-atom unit cell): 45 s on 4 vCPUs (AMD EPYC).", "Our DFT code, r²SCAN single point with band energies, 7 runs (4 atoms, 108 k-points, bands at 35 k-points): 4 to 5 s each on 4 vCPUs (AMD EPYC), summing to 34 s.", "The learned potential PET-MAD, relaxation, and quasi-harmonic phonons in supercells (4-atom unit cell): 52 s on 4 vCPUs (AMD EPYC)."]}}